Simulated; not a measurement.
{"title": "Diffusion of Ca through Ti, by vacancies", "series": ["Ca in elemental metals, on the host's site", "Guests in Ti, on the host's site"], "method": "Plane-wave PAW DFT in our DFT code, in a neutral periodic cell of the ideal crystal, of fixed size, at 0 K, with no zero-point energy or spin–orbit coupling. The learned potential PET-OMat-S 1.0 proposed starting structures, and gives none of the values. r²SCAN relaxed them with quicker settings: a 2×2×2 k-mesh, a smearing of 0.2 eV, coarser grids, larger cores for a host's late metals, and plane waves that fade out around 390 eV. r²SCAN's energies are single points at those structures, on a 6×6×5 mesh (interpolated from a coarser one) with that cutoff at 390 eV and a search for lower electronic and magnetic states, and are extrapolated from a smearing of 0.1 eV to none. PBEsol, RPBE and optB86b-vdW gave single points on the coarse mesh, with spin only where r²SCAN has moments and with those structures stretched to each one's own lattice, and take r²SCAN's correction for the mesh.", "search": "The potential found 8 forms and tried 61 paths between them. r²SCAN then made 9 relaxations, screened the saddles that could matter by single points, and made 9 climbing-image elastic bands, from bent starts. No saddle's vibrations were calculated. The search allows one vacancy, within 5.2 Å of the guest, and at most one host atom on a wrong site, so it leaves out clusters of vacancies. This is diffusion through the perfect lattice, while in a real film grain boundaries are often much faster.", "definitions": "The migration barrier is the highest saddle of the lowest path found on which the guest can travel without end, over the defect's lowest form. The pair has to travel as a whole, so the vacancy must also get round the guest, or leave it and come back. A binding energy is positive where the two attract. The activation energies are the highest saddle over the lone guest on its site, with and without the cost of making the vacancy, and hold at low temperature while few guests are paired. But where a vacancy costs less than the binding energy, most guests on these sites are paired in equilibrium, so the one with equilibrium vacancies counts from the pair, and equals the migration barrier. Clusters aren't allowed for. A guest that prefers another sort of site has to pay that difference too. A removed host atom joins the host. A relaxation volume is by how much the defect would swell the crystal at a fixed shape (which the bulk modulus also assumes), and directions are on the conventional cell's three axes.", "known_errors": "Against measurements, the main method's activation energies were 7% off on average (0.23 eV, and at worst 32% too low, for Pt in Pt) for self-diffusion in 9 metals, and 6% off on average (0.22 eV, and at worst 17% too high, for Al in Zr) for 14 solutes in Ni, W, Ti and Zr. Differences between guests in one host were off by 0.28 eV, which is 74% of their mean size, and 10 of the 11 over 0.3 eV had the right sign. That misses our mark for the differences. The barrier wasn't checked apart from the other terms. In tests, a final mesh 1.6 times as dense moved 9 barriers by 0.01 eV on average (0.4% of their size, and 0.03 eV at most), and 21 vacancies' formation energies by 0.03 eV on average (1.4% of their size, and 0.13 eV at most). Cells of twice the size moved 14 barriers by 0.09 eV on average (3.0% of their size, and 0.39 eV at most), and 12 vacancies' formation energies by 0.07 eV on average (2.3% of their size, and 0.29 eV at most). VASP in our DFT code's place moved 7 barriers by 0.01 eV on average (0.3% of their size, and 0.02 eV at most), and 4 vacancies' formation energies by 0.01 eV on average (0.3% of their size, and 0.02 eV at most). The search can miss a lower path or form. Of 53 routes that a test searched again, twice as hard and with other potentials, 4 ended with a saddle or a resting form over 0.1 eV lower, and 2 with one that much higher, by up to 23% of the barrier. Binding energies are less sure in proportion. The denser mesh moved 7 of them by 0.03 eV on average (9% of their size, and 0.06 eV at most), and the larger cells moved 10 by 0.04 eV (10%, and 0.14 eV at most).", "doubts": ["Some of these results are doubtful; see the notes after them."], "host": {"name": "Ti", "structure": "hexagonal close-packed", "space_group": "P6_3/mmc (194)", "r²SCAN lattice constants, Å": [2.936, 2.936, 4.639], "r²SCAN bulk modulus, GPa": 117, "supercell": "96 sites, at least 11.74 Å from their images"}, "values": {"migration barrier, eV": {"r²SCAN": 0.88, "PBEsol": 0.9, "RPBE": 0.89, "optB86b-vdW": 0.88}, "vacancy's formation energy, eV": {"r²SCAN": 2.34, "PBEsol": 2.22, "RPBE": 2.08, "optB86b-vdW": 2.18}, "activation energy with equilibrium vacancies, eV": {"r²SCAN": 2.52, "PBEsol": 2.44, "RPBE": 2.35, "optB86b-vdW": 2.41}, "binding energy of the lowest pair, eV": {"r²SCAN": 0.7, "PBEsol": 0.67, "RPBE": 0.62, "optB86b-vdW": 0.65}, "activation energy at a fixed concentration of vacancies, eV": {"r²SCAN": 0.18, "PBEsol": 0.22, "RPBE": 0.26, "optB86b-vdW": 0.23}, "r²SCAN binding energy of a pair 5.05 Å apart, partly with the quicker settings, eV": -0.01, "the path's highest hop that moves the guest": {"in which": "an atom of Ti moves 2.77 Å", "its top over the lowest pair, eV": {"r²SCAN": 0.88, "PBEsol": 0.9, "RPBE": 0.89, "optB86b-vdW": 0.88}}, "directions": "That barrier is for travel in all three dimensions.", "agreement": "r²SCAN, PBEsol, RPBE and optB86b-vdW put the migration barrier from 0.88 to 0.90 eV, a spread of 2% of r²SCAN's value."}, "rates": {"about": "Each is log₁₀ of a rate in s⁻¹, as ν exp(−E/kT) with that functional's energy. ν is 3.5 THz, the frequency in a sine-shaped well of the limiting hop's r²SCAN height, length and mass. That leaves out the entropy and the number of equivalent hops, which can add two or more decades, and an error of 0.1 eV is 0.75 decades at 400 °C.", "one pair's passages over the highest saddle": {"100 °C": {"r²SCAN": 0.7, "PBEsol": 0.4, "RPBE": 0.6, "optB86b-vdW": 0.6}, "400 °C": {"r²SCAN": 6.0, "PBEsol": 5.8, "RPBE": 5.9, "optB86b-vdW": 5.9}, "800 °C": {"r²SCAN": 8.4, "PBEsol": 8.3, "RPBE": 8.4, "optB86b-vdW": 8.4}}, "one guest atom's, with equilibrium vacancies": {"100 °C": {"r²SCAN": -21.4, "PBEsol": -20.4, "RPBE": -19.1, "optB86b-vdW": -20.0}, "400 °C": {"r²SCAN": -6.3, "PBEsol": -5.7, "RPBE": -5.0, "optB86b-vdW": -5.5}, "800 °C": {"r²SCAN": 0.7, "PBEsol": 1.1, "RPBE": 1.5, "optB86b-vdW": 1.2}}}, "the lowest form, in r²SCAN": {"form": "The guest lies off the sites, 1.0 Å from the nearest. Empty sites: Ti (1.0 Å from the guest), Ti (1.9 Å from the guest).", "guest's nearest atoms' distances, Å": {"Ti": [2.84, 2.84, 2.87, 2.87, 3.17, 3.17, 3.33, 3.49, 3.49, 3.5, 3.5, 3.65, 3.65]}, "guest's moment, μB": 0.0, "relaxation volume, Å³": 4.2, "atoms around the guest (x y z from it, Å)": "Ti -0.55 2.23 1.67; Ti -2.21 -0.64 1.67; Ti 1.06 -2.48 -0.98; Ti 2.67 0.32 -0.98; Ti 1.05 2.87 -0.84; Ti -1.96 -2.34 -0.84; Ti 1.04 -0.60 -3.11; Ti -0.60 -3.09 1.52; Ti 2.37 2.07 1.52"}, "the highest saddle, in r²SCAN": {"on a hop in which": "an atom of Ti moves 2.77 Å", "that atom's nearest atoms' distances, Å": {"Ti": [2.56, 2.79, 2.79, 2.93, 2.93, 2.97, 3.13, 3.2, 3.31], "Ca": [3.22]}, "guest's nearest atoms' distances, Å": {"Ti": [2.9, 2.9, 2.97, 2.98, 3.05, 3.06, 3.08, 3.11, 3.13, 3.13, 3.15, 3.22]}, "guest's moment, μB": 0.03, "relaxation volume, Å³": 5.1, "atoms around the guest (x y z from it, Å)": "Ti -0.06 1.90 2.19; Ti -1.69 -0.85 2.20; Ti 1.40 -2.61 -0.22; Ti 2.95 0.26 -0.32; Ti -1.66 -2.55 -0.22; Ti 1.43 -0.82 -2.58; Ti 1.39 2.74 -0.22; Ti -1.62 2.65 -0.19; Ti -0.12 1.83 -2.54; Ti -1.64 -0.79 -2.55; Ti -3.14 0.07 -0.21; Ti 2.14 -1.06 2.16"}, "path": {"about": "Energies here are r²SCAN's with the quicker settings, over form A, which is the lowest with the final ones. These hops can be repeated without end, and each round advances the guest by 2.32 Å along [0 0 1] on average.", "forms": {"A": {"energy, eV": 0.0, "form": "The guest lies off the sites, 1.0 Å from the nearest. Empty sites: Ti (1.0 Å from the guest), Ti (1.9 Å from the guest)."}, "B": {"energy, eV": 0.71, "form": "The guest is on a site of Ti, 0.02 Å from its centre. Empty site: Ti (5.0 Å from the guest)."}, "C": {"energy, eV": 0.16, "form": "The guest lies off the sites, 0.7 Å from the nearest. Empty sites: Ti (0.7 Å from the guest), Ti (2.2 Å from the guest)."}}, "hops": [{"from": "A", "to": "B", "in which": "an atom of Ti moves 2.77 Å", "top, eV": 0.95}, {"from": "B", "to": "C", "in which": "an atom of Ti moves 2.7 Å", "top, eV": 0.88}, {"from": "C", "to": "B", "in which": "an atom of Ti moves 2.7 Å", "top, eV": 0.88}, {"from": "B", "to": "A", "in which": "an atom of Ti moves 2.77 Å", "top, eV": 0.95}, {"from": "A", "to": "A", "in which": "the guest moves 0.87 Å", "top, eV": 0.01}]}, "notes_on_the_results": {"doubts": ["The final run for another saddle fell 0.10 eV into another electronic or magnetic state, and the atoms weren't relaxed again."]}, "run_times": ["r²SCAN relaxation of the perfect supercell, in our DFT code (96 atoms): 96 s on 16 vCPUs (AMD EPYC).", "r²SCAN single points at the full cutoff, on the fine mesh with a search for lower electronic states, and on the coarse mesh, in our DFT code, 2 runs (95 to 96 atoms): 514 to 851 s each on 16 vCPUs (AMD EPYC).", "single points in PBEsol, RPBE, optB86b-vdW, in our DFT code, 2 runs (95 to 96 atoms): 118 to 123 s each on 8 vCPUs (AMD EPYC).", "relaxations of a reference crystal or molecule in each functional, in our DFT code, 4 runs (2 to 4 atoms): 6 to 15 s each on 8 vCPUs (AMD EPYC, Intel Xeon 6975P-C).", "a search for forms and paths with the learned potential PET-OMat-S 1.0, which only proposes structures (95 atoms): 224 s on 8 vCPUs (Intel Xeon).", "a stretch of the search for the lowest path, which is many r²SCAN relaxations and elastic bands, in our DFT code (95 atoms): 198 s on one H100.", "r²SCAN single points at the full cutoff, on the fine mesh with a search for lower electronic states, and on the coarse mesh, in our DFT code, 6 runs (95 to 96 atoms): 38 to 143 s each on one H100.", "single points in PBEsol, RPBE, optB86b-vdW, in our DFT code, 2 runs (95 to 96 atoms): 10 to 141 s each on one H100.", "a search for single sites' forms with the learned potential PET-OMat-S 1.0, which only proposes structures, 2 runs (95 to 96 atoms): 44 to 112 s each on 4 vCPUs (AMD EPYC).", "r²SCAN relaxations of one site, in our DFT code, 2 runs (95 to 96 atoms): 126 to 255 s each on 8 vCPUs (AMD EPYC, AMD EPYC 9755)."]}